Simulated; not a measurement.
{"formula": "Cd2GeSiAs4", "space_group": "I-4", "property": "point defect", "of": {"defect": "C on As's site"}, "method": {"name": "DD-RSH-CAM supercell at one k-point, with the atoms held where r²SCAN+rVV10 left them after a search in PBEsol, and corrected for its size", "program": "VASP 6.6.1, with our DFT code for the band gap and the permittivities, and pydefect 0.10.1 for the correction", "known_error": "Four deep acceptors' levels were 0.4 to 1.2 eV deeper than measured."}, "notes": ["Charges from +1 to −1 were calculated, in a supercell of 48 atoms whose images lie 10.9 Å apart. There, at one mean-value k-point, away from Γ, VASP relaxed nine defect structures with PBEsol, and then, with r²SCAN+rVV10, the best at each charge that the defect held. A relaxation stops, often at its first step in the second functional, once it is predicted to gain under 4 meV more in the first or 8 meV in the second, and that gain is counted. One that runs out of steps may have up to 50 meV left. The size correction (after Kumagai and Oba) uses a static permittivity of 14.9 to 15.0 by axis.", "Only the nearest neighbours are listed, so longer bonds may be left out.", "A shallow level's depth isn't the hybrid's own, since the model takes its mass and permittivity from the study in r²SCAN."], "caution": "Some of these results are doubtful; see the notes after them.", "structure": {"cell": {"a": 5.927, "c": 11.061}, "sites": [["Cd", "2a", 0, 0, 0], ["Cd", "2c", 0, 0.5, 0.25], ["Ge", "2b", 0, 0, 0.5], ["Si", "2d", 0, 0.5, 0.75], ["As", "8g", 0.2158, 0.2557, 0.6278]], "relaxed_in": "r²SCAN+rVV10", "starting_structure": "a calculated one from the Open Quantum Materials Database"}, "values": {"host_band_gap_eV": 1.09, "stable_charges": [0, -1], "transition_levels": [{"charges": "0/-1", "above_valence_band_eV": 0.02, "below_conduction_band_eV": 1.08, "kind": "shallow acceptor"}]}, "ground_state": {"method": "r²SCAN+rVV10", "program": "our DFT code", "energy_above_hull_meV_per_atom": 0, "magnetic_order": "none"}, "notes_on_the_results": {"notes": ["VASP then ran DD-RSH-CAM on two of the defect's structures and on the perfect cell, with the atoms held. Those are the states that were stable in r²SCAN or might become so, and the hybrid hasn't tested any other charge. The valence-band top is the perfect cell's highest level, moved by r²SCAN's step from its k-point to the true top, and the gap of 1.1 eV is DD-RSH-CAM's by our DFT code. DD-RSH-CAM's share of exact exchange falls from 100% at short range to 8% at long range, which is the inverse of the crystal's electronic permittivity, and is half way between at 0.4 Å.", "As the Fermi level rises through the gap, the defect's charge goes from 0 to −1. (0/−1) is shallow: no deeper state of its hole was found, and a hydrogen-like model with a calculated band mass of 0.27 free-electron masses binds it by roughly 0.016 eV. No positive state was found to be stable in the gap.", "Counting from the valence-band top, the study from r²SCAN+rVV10's energies, in HSE06's gap of 1.0 eV, has (0/−1) shallow, about 0.016 eV from the valence-band top by a hydrogen-like model.", "At a charge of −1, it has 1 Si at 1.85 Å, 1 Ge at 1.98 Å and 2 Cd at 2.29 Å, where As had 1 Si at 2.36 Å, 1 Ge at 2.44 Å and 2 Cd at 2.64 Å.", "In DD-RSH-CAM some of the charge is in a band at a charge of 0, so that state is left out.", "These further numbers aren't settled. A state at a charge of 0 isn't counted, since some of the charge is in a band. If it is counted, then by DD-RSH-CAM's own states, at 0 and −1, (0/−1) lies 0.06 eV inside the valence band. The energy of so spread a hole depends on the cell. At its one k-point, the perfect crystal's highest filled level lies 0.40 eV below the valence-band top, and the hole gains up to 0.14 eV by exchange with itself.", "The remaining notes are on the crystal's structure and ground state.", "At its size, the gap in r²SCAN+rVV10 is typically 20 to 40% too narrow, by our tests, and can be under half the real one."]}, "run_times": {"this_property": ["Our DFT code, r²SCAN DFPT permittivity and Born charges with their ground state (8 atoms, 200 k-points, further k-points of its own for the field's response): 1.8 min on 16 vCPUs (AMD EPYC).", "Our DFT code, RPA@r²SCAN dielectric matrix at one q-point with its ground state (8 atoms, 4 k-points, 811 empty bands, 150 eV screening cutoff): 14 s on 16 vCPUs (AMD EPYC).", "Our DFT code, DD-RSH-CAM single point (8 atoms, 75 k-points): 47 s on 16 vCPUs (AMD EPYC).", "Our DFT code, DD-RSH-CAM's screened stand-in single point with band energies (8 atoms, 75 k-points, bands at 2 k-points): 77 s on 16 vCPUs (AMD EPYC).", "Our DFT code, r²SCAN single point, 2 runs (8 atoms): 8 s (4×4×4 k-mesh) and 16 s (200 k-points) on 4 vCPUs (AMD EPYC).", "Our DFT code, r²SCAN single point with band energies, 3 runs (8 atoms): from 13 s (128 k-points, bands at 3 k-points) to 30 s (128 k-points, bands at 97 k-points) on 4 vCPUs (AMD EPYC), summing to 56 s.", "Our DFT code, HSE06 single point with band energies (8 atoms, 75 k-points, bands at 2 k-points): 71 s on 16 vCPUs (AMD EPYC).", "Our DFT code, r²SCAN DFPT Γ-point phonons, permittivity and Born charges with their ground state (8 atoms, 200 k-points, further k-points of its own for the field's response): 2.4 min on 16 vCPUs (AMD EPYC).", "pydefect, finite-size charge corrections, 9 runs: 1 to 3 s each on 4 vCPUs (AMD EPYC), summing to 23 s.", "Its runs, timed or not, include those on the perfect crystal, and the semilocal search for the defect's structures."]}}